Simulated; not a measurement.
{"reaction": "MoO2Br2 + NH3 → MoO2Br(NH2) + HBr", "what": "Exchange of Br in dibromodioxomolybdenum with NH3, in the gas", "ligands": {"NH2": "amido"}, "about": "Each species is calculated as one uncharged molecule in vacuum, in its lowest form found, whatever its form in a real solid, liquid or vapour. Molecules are chosen to fill series, and some have never been made.", "series": ["Exchange of X in MoO2X2 with NH3, in the gas", "Exchange of Br in MoO2Br2 with a co-reactant, in the gas"], "method": {"program": "The DFT code, in Gaussian basis sets, with all electrons and scalar relativity (X2C).", "structures": "Shapes, conformers and spins were searched with the learned potential OrbMol-v2. The lowest few of each spin were then relaxed in PBE0-D3(BJ), which also gave the harmonic vibrations. That used x2c-TZVPPall on C and H, and the energies' basis on other atoms.", "energies": "Single points on those structures, each with a search for lower electronic states, in x2c-TZVPPall (quadruple zeta from K on) with added diffuse functions, and with no counterpoise correction. Open shells are unrestricted, and so is a singlet where that lowers it. Each species has the spin that is lowest in ωB97M-V, which is the main method. ωB97M(2) is a double hybrid.", "CCSD(T)": "On restricted Hartree–Fock orbitals, in x2c-TZVPPall, plus MP2's change on going to x2c-QZVPPall with added diffuse functions. Hf to Hg instead have cc-pwCVTZ-PP and cc-pwCVQZ-PP, with core potentials. The valence is correlated, with any shells just under it, and the rest is frozen. It isn't extrapolated to a complete basis.", "thermal_terms": "An ideal gas at 1 bar, of rigid rotors with PBE0-D3(BJ)'s unscaled harmonic vibrations. The entropy of modes under about 100 cm⁻¹ is damped by Grimme's formula. Only one conformer counts, so entropies and free energies of floppy molecules are rough. All the methods share these terms, and the spin–orbit shift.", "charges_and_bond_orders": "Intrinsic charges and spin populations come from the DFT code's own form of intrinsic atomic orbitals, and bond orders are Wiberg–Mayer indices in similar orbitals.", "spin_orbit_coupling": "Its shift is that of self-consistent two-component PBE0, in a triple-zeta basis with spin–orbit core potentials on heavy atoms. A light degenerate radical has its first-order lowering instead, and a free F, Cl or Br atom has its hydride's shift plus that lowering (an atom's from the DFT code's built-in PBE atom)."}, "check_against_measurements": "This reaction counts as unchecked, as the check had too few cases like it. On 30 measured exchange enthalpies (nearly all the mean, per ligand, of replacing all of a centre's halides, methyls or hydrides with HF or water), ωB97M-V is off by a mean of 5 kJ/mol (11%), and passes the marks that were set beforehand.", "check_of_the_search": "Of 139 random reactions that were searched again, with 2.5 times the effort and other random starts, 0 of 263 species and 2 of 32 saddles came out over 4 kJ/mol lower. The largest fall in a barrier was 41 kJ/mol (13%). The reaction enthalpies moved by a mean of 0.1 kJ/mol (0.04%). That leaves out 1 whose repeat hadn't ended.", "products_less_reactants": {"enthalpy_at_298_K_kJ_per_mol": {"ωB97M-V": 43.3, "PBE0-D3(BJ)": 49.3, "r²SCAN-D4": 51.4, "ωB97M(2)": 56.9, "CCSD(T)": 49.3}, "agreement": "The 5 values agree on its sign. They span 14 kJ/mol, or 32% of ωB97M-V's.", "its_parts_kJ_per_mol": {"ωB97M-V electronic energy": 53.9, "spin–orbit shift": 0.3, "PBE0-D3(BJ) zero-point energy": -10.2, "heating to 298 K": -0.8}, "PBE0-D3(BJ)_entropy_at_298_K_J_per_mol_K": 2, "ωB97M-V_Gibbs_energy_at_1_bar_kJ_per_mol": {"298 K": 43, "500 K": 41, "700 K": 39}, "D3(BJ)_dispersion's_part_of_PBE0's_value_kJ_per_mol": 1.0}, "barrier": {"path": "One step, in the reactant's spin, in which one molecule of the co-reactant binds to the centre, and passes a hydrogen to the leaving ligand's donor atom. No other mechanism was searched, and one may be faster. Any complex of the two reactants isn't calculated here. Where a Lewis acid meets a base such as NH3 or H2O, the barrier from their complex can be higher by 100 kJ/mol or more.", "search": "It's the lowest found in 16 tries with the learned potential OrbMol-v2, refined in PBE0-D3(BJ). It was followed downhill to both sides in PBE0-D3(BJ) too.", "check_against_measurements": "This kind of step is unchecked, as the check had no such case. A check on 9 measured activation energies (of β-hydride elimination from alkyls of B, Al and Ga, and of the decay of SiH4, Si2H6 and GeH4) missed its marks, as only 5 gave a saddle in PBE0. With ωB97M-V added for such saddles, 9 of the same cases give one, and ωB97M-V is off by a mean of 10 kJ/mol (6.3%), and most on Si2H6, whose saddle lies under its products. Its changes between like molecules are 83% off, and too few are clear for a verdict.", "from_the_separate_reactants_to_the_saddle_without_tunnelling": {"enthalpy_at_298_K_kJ_per_mol": {"ωB97M-V": 75.9, "PBE0-D3(BJ)": 64.2, "r²SCAN-D4": 63.1, "ωB97M(2)": 82.0, "CCSD(T)": 77.8}, "agreement": "The 5 values agree on its sign. They span 19 kJ/mol, or 25% of ωB97M-V's.", "its_parts_kJ_per_mol": {"ωB97M-V electronic energy": 87.7, "spin–orbit shift": 0.3, "PBE0-D3(BJ) zero-point energy": -7.9, "heating to 298 K": -4.1}, "PBE0-D3(BJ)_entropy_at_298_K_J_per_mol_K": -138, "ωB97M-V_Gibbs_energy_at_1_bar_kJ_per_mol": {"298 K": 117, "500 K": 147, "700 K": 176}, "D3(BJ)_dispersion's_part_of_PBE0's_value_kJ_per_mol": -10.0}, "saddle_in_PBE0-D3(BJ)": {"imaginary_wavenumber_cm⁻¹": 603, "breaking": [{"bond": "N–H", "length_Å": 1.328, "order": 0.4}, {"bond": "Mo–Br", "length_Å": 3.617, "order": 0.09}], "forming": [{"bond": "Br–H", "length_Å": 1.649, "order": 0.53}, {"bond": "Mo–N", "length_Å": 2.036, "order": 0.68}], "moving_hydrogen's_intrinsic_charge_e": 0.21, "centre's_intrinsic_charge_e": 1.61, "atoms_Å": "Mo 0.000 0.000 0.000; O 0.449 1.595 0.028; O -1.584 -0.055 0.501; Br 3.488 -0.916 -0.277; Br 0.048 -0.952 -2.187; N 1.080 -0.967 1.430; H 2.224 -1.091 0.768; H 1.325 -0.412 2.244; H 0.709 -1.857 1.747"}}, "rates": {"method": "Transition-state theory for this one path, with no tunnelling or recrossing, for a free precursor molecule in 100 Pa of the co-reactant. It's capped where the step or its reverse would outrun the collisions of hard spheres 5 Å across. Where the two bind by over about 90 kJ/mol, most of the precursor can be held as their complex, and reacts more slowly than this. It's the forward rate alone, in the high-pressure limit, so a small molecule at a reactor's pressure can be far slower, and a surface far faster. The rates aren't checked against measurements, and an error of 10 kJ/mol changes one 8-fold at 300 °C. The methods share their entropies, whose error can be tenfold too, and isn't in the spread.", "200 °C": {"log10_of_the_rate_per_s": {"ωB97M-V": -5.8, "PBE0-D3(BJ)": -4.5, "r²SCAN-D4": -4.4, "ωB97M(2)": -6.4, "CCSD(T)": -6.0}, "spread_across_methods_in_powers_of_ten": 2.1, "in_ωB97M-V": {"set_by": "the saddle", "ΔH_kJ_per_mol": 77, "log10_of_the_prefactor_of_exp(−ΔH/RT)_per_s": 2.7}}, "300 °C": {"log10_of_the_rate_per_s": {"ωB97M-V": -4.3, "PBE0-D3(BJ)": -3.2, "r²SCAN-D4": -3.1, "ωB97M(2)": -4.8, "CCSD(T)": -4.4}, "spread_across_methods_in_powers_of_ten": 1.7, "in_ωB97M-V": {"set_by": "the saddle", "ΔH_kJ_per_mol": 78, "log10_of_the_prefactor_of_exp(−ΔH/RT)_per_s": 2.8}}, "400 °C": {"log10_of_the_rate_per_s": {"ωB97M-V": -3.2, "PBE0-D3(BJ)": -2.3, "r²SCAN-D4": -2.2, "ωB97M(2)": -3.7, "CCSD(T)": -3.3}, "spread_across_methods_in_powers_of_ten": 1.5, "in_ωB97M-V": {"set_by": "the saddle", "ΔH_kJ_per_mol": 79, "log10_of_the_prefactor_of_exp(−ΔH/RT)_per_s": 2.9}}}, "species": [{"species": "MoO2Br2", "name": "dibromodioxomolybdenum", "formula": "Br2MoO2", "spin": "singlet", "starts_relaxed": {"by the learned potential": 16, "by DFT, until clearly higher": 3}, "in_PBE0-D3(BJ)": {"bonds_to_the_centre": [{"ligand": "O", "count": 2, "distances_Å": {"Mo–O": 1.66}, "bond_order": 1.88, "relaxed_force_constant_N_per_m": 871, "ligand's_intrinsic_charge_e": -0.46}, {"ligand": "Br", "count": 2, "distances_Å": {"Mo–Br": 2.392}, "bond_order": 0.88, "relaxed_force_constant_N_per_m": 239, "ligand's_intrinsic_charge_e": -0.29}], "angles_degrees": {"Br–Mo–Br": [112], "Br–Mo–O": [109, 110], "O–Mo–O": [107]}, "centre's_charge_e": {"intrinsic": 1.49, "Bader": 2.37}, "dipole_moment_D": 1.44, "highest_filled_level_eV": -9.21, "orbital_gap_eV": 5.38, "zero_point_energy_kJ_per_mol": 22.5, "entropy_at_298_K_J_per_mol_K": 359, "strongest_harmonic_infrared_bands_[cm⁻¹,km/mol]": [[265, 7], [360, 82], [393, 6], [1031, 167], [1069, 133]], "atoms_Å": "Mo 0.000 0.000 0.000; O -0.206 1.247 -1.077; O -0.878 0.382 1.357; Br 2.315 -0.191 0.568; Br -0.840 -2.025 -0.954"}}, {"species": "NH3", "name": "ammonia", "formula": "H3N", "smiles": "N", "spin": "singlet"}, {"species": "MoO2Br(NH2)", "name": "amidobromodioxomolybdenum", "formula": "H2BrMoNO2", "spin": "singlet", "starts_relaxed": {"by the learned potential": 24, "by DFT, until clearly higher": 3}, "in_PBE0-D3(BJ)": {"bonds_to_the_centre": [{"ligand": "O", "count": 2, "distances_Å": {"Mo–O": 1.671}, "bond_order": 1.82, "relaxed_force_constant_N_per_m": 843, "ligand's_intrinsic_charge_e": -0.52}, {"ligand": "Br", "count": 1, "distances_Å": {"Mo–Br": 2.417}, "bond_order": 0.81, "relaxed_force_constant_N_per_m": 222, "ligand's_intrinsic_charge_e": -0.35}, {"ligand": "NH2", "count": 1, "distances_Å": {"Mo–N": 1.915}, "bond_order": 1.03, "relaxed_force_constant_N_per_m": 404, "ligand's_intrinsic_charge_e": -0.21}], "angles_degrees": {"Br–Mo–N": [110], "Br–Mo–O": [109], "N–Mo–O": [109], "O–Mo–O": [111]}, "centre's_charge_e": {"intrinsic": 1.61, "Bader": 2.48}, "dipole_moment_D": 3.77, "highest_filled_level_eV": -8.57, "orbital_gap_eV": 5.88, "zero_point_energy_kJ_per_mol": 87.0, "entropy_at_298_K_J_per_mol_K": 355, "strongest_harmonic_infrared_bands_[cm⁻¹,km/mol]": [[489, 165], [727, 96], [1024, 218], [1056, 115], [3574, 125]], "atoms_Å": "Mo 0.000 0.000 0.000; O -0.565 1.328 -0.843; O 0.282 0.390 1.600; Br 2.053 -0.782 -1.009; N -1.327 -1.379 -0.069; H -2.035 -1.436 -0.786; H -1.522 -2.005 0.699"}}, {"species": "HBr", "name": "hydrogen bromide", "formula": "HBr", "smiles": "Br", "spin": "singlet"}], "run_times": ["search over shapes, conformers and spins, with the learned potential OrbMol-v2, 4 runs (2 to 7 atoms): 10 to 55 s each on 4 vCPUs (AMD EPYC).", "PBE0-D3(BJ) relaxations and vibrations, in the DFT code, 4 runs (2 to 7 atoms): 6 to 468 s each on 4 vCPUs (AMD EPYC).", "single points in four functionals, with PBE0's charges and bond orders, in the DFT code, 4 runs (2 to 7 atoms): 10 to 82 s each on 4 vCPUs (AMD EPYC).", "PBE0 single points without and with spin–orbit coupling, in the DFT code, 5 runs (2 to 9 atoms): 3 to 16 s each on 4 vCPUs (AMD EPYC).", "CCSD(T) in a triple-zeta basis, and MP2 in a quadruple-zeta one, in the DFT code, 3 runs (5 to 9 atoms): 27 to 98 s each on 16 vCPUs (AMD EPYC).", "CCSD(T) in a triple-zeta basis, and MP2 in a quadruple-zeta one, in the DFT code, 2 runs (2 to 4 atoms): 3 s each on 4 vCPUs (AMD EPYC).", "search for the saddle point, with the learned potential OrbMol-v2 (9 atoms): 117 s on 4 vCPUs (AMD EPYC).", "PBE0-D3(BJ) saddle search and vibrations, in the DFT code (9 atoms): 1,184 s on 8 vCPUs (Intel Xeon).", "single points in four functionals, with PBE0's charges and bond orders, in the DFT code (9 atoms): 86 s on 8 vCPUs (AMD EPYC)."]}